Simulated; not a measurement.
{"formula": "La4PBr5", "space_group": "C2/m", "property": "relaxed structure and formation energy", "method": {"name": "r²SCAN+rVV10", "program": "dft"}, "notes": ["A learned potential took the relaxation's first steps, and DFT finished it. No distortion of lower symmetry was looked for, except any that an order of spins or orbitals brings, so the crystal may be unstable against one.", "The hull is built from a list of measured and predicted phases of these elements, in the same method. Most of those were relaxed by a learned potential and then loosely by DFT, which in a few left the potential's cell as it was.", "The states at the Fermi level are averaged over about 0.1 eV.", "A label such as La1 counts that element's sites, in the structure's order.", "Our list of phases has no other structure of this formula, so none was compared."], "values": {"formation_energy_eV_per_atom": -2.001, "energy_above_hull_meV_per_atom": 9, "cohesive_energy_eV_per_atom": 4.79, "band_gap_eV": 0.0, "states_at_fermi_level_per_eV_per_atom": 0.35, "unenhanced_sommerfeld_coefficient_mJ_per_K2_per_mol_of_atoms": 0.82, "density_g_per_cm3": 5.05, "volume_Å3_per_atom": 32.43, "magnetic_order": "none", "dimensions_of_bonding": 3, "is_polar": false, "nearest_neighbours_Å": {"La–P": 2.79, "La–Br": 3.04}, "neighbours": {"La1": "1 P at 2.79 Å, 5 Br (2 at 3.04, 2 at 3.12 and 1 at 3.18 Å) and 4 La (2 at 3.96 and 2 at 4.01 Å) [LaPBr₅ octahedron, angles 84 to 96°]", "La2": "2 P at 2.85 Å, 4 Br (1 at 3.07, 1 at 3.12 and 2 at 3.15 Å) and 5 La (1 at 3.87, 2 at 3.96 and 2 at 4.01 Å) [LaP₂Br₄ octahedron, angles 83 to 95°]", "P": "6 La (2 at 2.79 and 4 at 2.85 Å)", "Br1": "4 La at 3.15 Å", "Br2": "4 La (3 at 3.12 and 1 at 3.18 Å)", "Br3": "3 La (2 at 3.04 and 1 at 3.07 Å)"}, "lowest_mixture_of_other_formulas": [{"formula": "La3PBr3", "space_group": "I4_132", "share_of_atoms": 0.7, "formation_energy_eV_per_atom": -1.981, "structure_is_from": "the Materials Project"}, {"formula": "La2Br5", "space_group": "P2_1/m", "share_of_atoms": 0.233, "formation_energy_eV_per_atom": -2.213, "structure_is_from": "the Materials Project"}, {"formula": "LaBr", "space_group": "P6_3/mmc", "share_of_atoms": 0.067, "formation_energy_eV_per_atom": -1.605, "structure_is_by_analogy": true}], "energy_above_that_mixture_meV_per_atom": 9}, "structure": {"cell": {"a": 18.684, "b": 4.192, "c": 8.577, "beta": 105.1}, "sites": [["La", "4i", 0.1544, 0, 0.0862], ["La", "4i", 0.5023, 0, 0.2267], ["P", "2a", 0, 0, 0], ["Br", "2c", 0, 0, 0.5], ["Br", "4i", 0.3307, 0, 0.1725], ["Br", "4i", 0.3279, 0, 0.6496]], "relaxed_in": "r²SCAN+rVV10", "before_relaxation": {"source": "a calculated one from the Open Quantum Materials Database", "space_group": "C2/m", "cell": {"a": 18.916, "b": 4.211, "c": 8.737, "beta": 103.83}, "sites": [["La", "4i", 0.1516, 0, 0.0839], ["La", "4i", 0.4995, 0, 0.2217], ["P", "2a", 0, 0, 0], ["Br", "2c", 0, 0, 0.5], ["Br", "4i", 0.3288, 0, 0.1635], ["Br", "4i", 0.3336, 0, 0.6603]]}}, "notes_on_the_results": {"notes": ["Through its 1 P and 5 Br, La1 shares edges with 8 La, and corners with 2 La (La–P/Br–La 175 to 180°). Through its 2 P and 4 Br, La2 shares edges with 8 La, and corners with 5 La (La–P/Br–La 175 to 180°).", "The formation energy is relative to double hcp La, black P (measured enthalpies usually start from red P or else from white P, which lies higher) and solid Br₂.", "No lower state came from starting with parallel spins."], "on_the_method": {"known_error": "On compounds with a large volume per atom in our tests, it missed measured formation enthalpies by 0.06 eV per atom and volumes by 1.7% on average. Its competing phases and elements may have used any of our builds. Put on one zero, their energies agreed within 0.13 meV per atom in nine of ten, but about one magnetic run in fifty ended in another state."}}, "run_times": {"relaxation_and_ground_state": ["The learned potential PET-MAD, first guess at the structure, which DFT may not use (10 atoms): 16 s on 4 vCPUs (Intel Xeon).", "r²SCAN+rVV10 single point, 2 runs (10 atoms): 16 s (64 k-points, light settings) and 34 s (36 k-points, spin-polarised) on 4 vCPUs (Intel Xeon).", "r²SCAN+rVV10 single point, 3 runs (10 atoms): from 4 s to 7 s (both of those: 64 k-points, spin-polarised, light settings) on 16 vCPUs, summing to 17 s.", "r²SCAN+rVV10 relaxation (10 atoms, 135 k-points, 6 steps): 7 s on 16 vCPUs (AMD EPYC).", "r²SCAN+rVV10 single point with band energies (10 atoms, 160 k-points, bands at 225 k-points): 9 s on 16 vCPUs (AMD EPYC).", "Together these used 13 vCPU-minutes."]}}